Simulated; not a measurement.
{"formula": "C4H10Hg2O6P2", "space_group": "P2_1/c", "property": "electric field gradients and quadrupole couplings", "method": {"name": "r²SCAN+rVV10", "program": "dft", "known_error": "These runs use's own PAW data, which differ from the ground state's."}, "notes": ["The gradients are for atoms at rest. Vzz is the tensor's principal value of largest size. A coupling is the size of eQVzz/h, for the isotope's tabulated quadrupole moment Q (Stone, IAEA, INDC(NDS)-0833, 2021). A site's number counts its element's sites in the structure's order.", "Spin–orbit coupling is left out, which can move the gradients at and beside Hg. In our tests it moved some heavy elements' by next to nothing, and Bi's in Bi₂Se₃ by over half.", "We haven't compared a gradient at Hg with measurement, so the known error doesn't cover it.", "Our tests had no ²H. Where water or a CH₃, NH₃ or NH₄ group turns, a measured coupling is an average, and can be far smaller.", "The remaining notes are on the crystal's structure and ground state.", "The gap in r²SCAN+rVV10 is typically 20 to 30% too narrow, by our tests."], "caution": "Some of these results are doubtful; see the notes after them.", "structure": {"cell": {"a": 9.354, "b": 7.751, "c": 6.833, "beta": 96.17}, "sites": [["Hg", "4e", 0.0552, 0.1429, 0.0522], ["H", "4e", 0.2108, 0.6501, 0.8139], ["H", "4e", 0.3566, 0.5902, 0.5199], ["H", "4e", 0.3764, 0.1304, 0.9755], ["H", "4e", 0.4664, 0.6532, 0.1996], ["H", "4e", 0.473, 0.0695, 0.6568], ["C", "4e", 0.4148, 0.5304, 0.2292], ["C", "4e", 0.4231, 0.0036, 0.9504], ["P", "4e", 0.2324, 0.5352, 0.115], ["O", "4e", 0.1565, 0.6936, 0.1822], ["O", "4e", 0.1653, 0.1349, 0.6691], ["O", "4e", 0.2404, 0.5394, 0.8857]], "relaxed_in": "r²SCAN+rVV10", "starting_structure": "a measured one from the Crystallography Open Database"}, "values": {"sites": {"Hg": {"Vzz_1e21_V_per_m2": -51.5, "asymmetry": 0.08, "Vzz_axis": "towards a neighbouring O", "isotope": "201Hg", "quadrupole_coupling_size_MHz": 482, "highest_NQR_line_MHz": 241}, "H1": {"Vzz_1e21_V_per_m2": 2.27, "asymmetry": 0.1, "isotope": "2H", "quadrupole_coupling_size_MHz": 0.157, "highest_NQR_line_MHz": 0.121}, "H2": {"Vzz_1e21_V_per_m2": 2.57, "asymmetry": 0.03, "isotope": "2H", "quadrupole_coupling_size_MHz": 0.178, "highest_NQR_line_MHz": 0.135}, "H3": {"Vzz_1e21_V_per_m2": 2.58, "asymmetry": 0.02, "isotope": "2H", "quadrupole_coupling_size_MHz": 0.178, "highest_NQR_line_MHz": 0.135}, "H4": {"Vzz_1e21_V_per_m2": 2.64, "asymmetry": 0.03, "isotope": "2H", "quadrupole_coupling_size_MHz": 0.183, "highest_NQR_line_MHz": 0.138}, "H5": {"Vzz_1e21_V_per_m2": 2.65, "asymmetry": 0.04, "isotope": "2H", "quadrupole_coupling_size_MHz": 0.183, "highest_NQR_line_MHz": 0.139}, "C1": {"Vzz_1e21_V_per_m2": 0.27, "asymmetry": 0.49}, "C2": {"Vzz_1e21_V_per_m2": 0.79, "asymmetry": 0.81}, "P": {"Vzz_1e21_V_per_m2": 3.55, "asymmetry": 0.57}, "O1": {"Vzz_1e21_V_per_m2": 7.47, "asymmetry": 0.23, "isotope": "17O", "quadrupole_coupling_size_MHz": 4.63, "highest_NQR_line_MHz": 1.37}, "O2": {"Vzz_1e21_V_per_m2": 10.4, "asymmetry": 0.31, "isotope": "17O", "quadrupole_coupling_size_MHz": 6.44, "highest_NQR_line_MHz": 1.9}, "O3": {"Vzz_1e21_V_per_m2": 11.1, "asymmetry": 0.61, "isotope": "17O", "quadrupole_coupling_size_MHz": 6.89, "highest_NQR_line_MHz": 1.94}}}, "ground_state": {"method": "r²SCAN+rVV10", "program": "dft", "energy_above_hull_meV_per_atom": 65, "magnetic_order": "none"}, "notes_on_the_results": {"notes": ["Among the atoms of Hg, Vzz lies along 2 different directions.", "Where the asymmetry is near 1, Vzz's sign and axis say little."]}, "run_times": {"this_property": ["r²SCAN+rVV10 single point with electric field gradients (48 atoms, 80 k-points): 27 s on 4 vCPUs (Intel Xeon)."]}}